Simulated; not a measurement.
{"material": "amorphous La₄₉Hf₂₈Zr₂₃ oxide", "family": "amorphous high-κ oxides", "design": {"base": "La", "second": "Zr", "second_percent": 23, "third": "Hf", "third_percent": 28, "fourth": null, "fourth_percent": 0, "nitrogen": 0}, "nominal_atomic_percent": {"Hf": 10.16, "La": 17.79, "O": 63.7, "Zr": 8.35}, "method": "One cell of this glass, which learned potentials quenched from the melt and DFT then relaxed. One cell's values scatter about the glass's. Springs kept the hot anions from pairing. So fast a quench leaves more disorder than a real glass has, and the composition may really crystallise or unmix. VASP then calculated the cells in r²SCAN+rVV10 at one k-point, without spin. A cell counts as relaxed if no force is over 0.15 eV/Å. A learned potential proposes how the ions follow a strain or a field, and directions in which it slides are pinned. That can leave one cell's modulus a fifth too high. The moduli are Voigt's averages, an upper bound. Neighbours are counted within 1.32 times the cation's usual distance to its three nearest anions, and their means are over the cations. The mean bond length averages each kind of bond's median. The formation energy is from the elements' crystals and molecules, whose runs had their own cutoff and k-meshes, with no correction. The electrons' responses are plain r²SCAN's. The spectrum is of independent electrons on a finer mesh, with the empty bands raised by HSE06's shift. Tauc's line is fitted where α is 30,000 to 200,000 per cm, and no gap is given where it ends well below the cells' lowest transitions. The index is at 633 nm, from ε∞ in a finite field, with that spectrum's dispersion.", "check_against_measurements": {"summary": "Against measurements on dense films and bulk glasses of oxides and oxynitrides, this method's mean error, and its root-mean-square error in a change, were: density 1% low and 5% (45 cases); Young's modulus 18% low and 21% (29 cases); index 1% high and 3% (34 cases); dielectric constant κ 3% low and 37% (76 cases); Tauc gap 13% low and 23% (31 cases, and 1 with no value). Over amorphous materials of all sorts, they were 1% high and 2% for 50 bond lengths, and 1% high and 13% for 53 coordination numbers. No formation energy or thermal conductivity was compared.", "properties": {"density": {"bar": "met", "least_change_taken_as_resolved": "12%"}, "Young's modulus": {"bar": "missed, with an error in a change of 21% (23% among films), against a bar of 11% and 64% for predicting no change", "least_change_taken_as_resolved": "26%"}, "refractive index": {"bar": "missed, with an error in a change of 4.1% among films, against a bar of 3.5% and 19% for predicting no change", "least_change_taken_as_resolved": "7%"}, "dielectric constant κ": {"bar": "missed, with an error in a change of 37% (45% among films), against a bar of 15% and 90% for predicting no change", "least_change_taken_as_resolved": "57%"}, "Tauc gap": {"bar": "missed, with an error in a change of 23%, against a bar of 9% and 39% for predicting no change", "least_change_taken_as_resolved": "26%"}, "mean bond length": {"bar": "missed, with an error in a change of 2.7% among films, against a bar of 2% and 22% for predicting no change", "least_change_taken_as_resolved": "4%"}, "mean coordination number": {"bar": "missed, with an error in a change of 13% (15% among films), against a bar of 10% and 69% for predicting no change", "least_change_taken_as_resolved": "17%"}}}, "known_limit": "In the comparison with measurements, five of nine films with much La or Zr had a calculated κ of 1.6 to 1.8 times the measured one, though two of LaLuO₃ had a third too little. So a rise in κ that comes from adding either may not be real.", "atoms_in_the_cell": {"Hf": 10, "La": 18, "O": 65, "Zr": 9}, "density_g_per_cm3": 6.88, "youngs_modulus_gpa": 109.216, "mean_coordination": 6.568, "mean_bond_length_angstrom": 2.308, "formation_energy_ev_per_atom": -3.733, "static_dielectric_constant": 25.049, "refractive_index": 2.094, "tauc_gap_ev": 5.253, "bulk_modulus_gpa": 104.91, "shear_modulus_gpa": 41.167, "electronic_dielectric_constant": 4.249, "hse06_gap_between_levels_at_gamma_ev": 4.917, "failures": [], "structure_from_the_learned_potential": {"cubic_cell_side_angstrom": 11.423, "positions_angstrom": {"Hf": [[7.223, 11.122, 0.124], [9.568, 6.534, 5.125], [0.616, 4.15, 0.028], [3.95, 8.203, 3.489], [3.435, 6.443, 0.844], [5.375, 5.103, 8.608], [5.308, 2.702, 6.292], [0.249, 6.953, 2.655], [2.181, 3.335, 8.686], [4.374, 9.723, 0.536]], "La": [[11.147, 3.758, 3.942], [1.318, 9.737, 10.735], [6.059, 8.065, 6.613], [6.591, 7.434, 11.021], [9.899, 5.542, 8.87], [2.024, 6.894, 9.16], [4.709, 0.073, 8.728], [8.783, 4.935, 1.281], [2.558, 5.695, 5.956], [7.852, 8.92, 3.12], [7.692, 1.99, 3.431], [6.415, 5.471, 3.774], [4.455, 0.133, 3.632], [2.035, 1.411, 6.075], [10.733, 9.108, 7.635], [0.976, 10.298, 3.212], [2.196, 1.273, 0.632], [5.262, 3.438, 0.39]], "O": [[9.373, 2.581, 8.518], [0.939, 1.526, 8.581], [11.196, 5.286, 1.807], [3.326, 5.114, 8.57], [11.273, 8.332, 1.074], [9.466, 7.357, 6.999], [8.851, 0.931, 10.69], [6.788, 1.752, 7.597], [5.49, 9.323, 4.128], [4.472, 6.673, 4.585], [0.114, 6.142, 4.513], [5.763, 10.853, 1.554], [4.12, 1.901, 1.885], [6.217, 1.087, 10.459], [6.152, 0.89, 5.172], [4.04, 4.854, 2.064], [8.271, 9.346, 0.459], [1.768, 3.703, 6.787], [1.403, 3.135, 1.847], [3.512, 10.946, 6.676], [2.506, 3.102, 10.732], [7.6, 7.258, 4.866], [4.08, 2.539, 4.721], [10.043, 7.959, 3.567], [10.425, 0.218, 3.309], [0.473, 10.477, 5.81], [3.842, 2.098, 7.672], [6.4, 10.214, 7.522], [0.39, 11.205, 1.063], [1.779, 5.828, 0.002], [5.494, 3.344, 9.484], [1.176, 7.479, 6.978], [4.874, 5.737, 10.943], [6.962, 3.575, 5.322], [3.128, 10.073, 2.103], [7.524, 4.371, 8.224], [8.214, 0.382, 1.761], [2.519, 9.021, 4.602], [8.511, 10.398, 5.126], [3.825, 7.908, 7.206], [8.79, 6.879, 10.665], [11.337, 1.949, 5.437], [8.975, 5.027, 3.833], [9.835, 4.754, 6.361], [9.607, 11.413, 7.495], [8.751, 1.679, 5.543], [0.739, 4.625, 9.294], [6.745, 3.687, 2.308], [5.902, 9.727, 10.582], [1.637, 9.593, 8.527], [6.243, 6.909, 8.67], [7.357, 6.822, 1.938], [10.513, 10.25, 9.943], [5.025, 4.671, 6.668], [7.516, 3.754, 11.119], [1.956, 4.328, 4.229], [3.344, 11.02, 10.74], [11.154, 7.644, 9.592], [4.808, 7.919, 1.572], [2.186, 0.785, 3.696], [10.195, 4.545, 10.917], [3.153, 8.189, 11.01], [9.727, 2.697, 2.171], [2.273, 7.219, 2.483], [11.294, 1.991, 11.11]], "Zr": [[10.301, 0.278, 5.315], [9.917, 8.474, 11.059], [7.48, 2.56, 9.585], [10.116, 1.026, 1.178], [10.499, 1.032, 9.213], [8.486, 3.388, 6.688], [3.092, 3.343, 3.026], [2.446, 9.229, 6.65], [7.511, 0.067, 6.496]]}}, "structure_relaxed_by_dft": {"cubic_cell_side_angstrom": 11.405, "positions_angstrom": {"Hf": [[7.199, 11.105, 0.132], [9.565, 6.534, 5.122], [0.625, 4.135, 0.022], [3.95, 8.198, 3.467], [3.437, 6.424, 0.842], [5.383, 5.104, 8.613], [5.293, 2.7, 6.295], [0.267, 6.934, 2.647], [2.196, 3.343, 8.662], [4.365, 9.701, 0.53]], "La": [[11.122, 3.758, 3.934], [1.314, 9.728, 10.702], [6.076, 8.04, 6.606], [6.596, 7.421, 11.003], [9.882, 5.534, 8.865], [2.026, 6.878, 9.155], [4.7, 0.076, 8.716], [8.769, 4.922, 1.28], [2.543, 5.709, 5.925], [7.846, 8.925, 3.115], [7.668, 1.987, 3.432], [6.404, 5.459, 3.778], [4.462, 0.131, 3.647], [2.018, 1.419, 6.061], [10.719, 9.103, 7.639], [0.969, 10.259, 3.203], [2.193, 1.257, 0.648], [5.245, 3.423, 0.375]], "O": [[9.352, 2.571, 8.497], [0.933, 1.532, 8.547], [11.179, 5.27, 1.8], [3.318, 5.112, 8.534], [11.267, 8.329, 1.098], [9.44, 7.364, 6.991], [8.81, 0.936, 10.68], [6.761, 1.747, 7.595], [5.49, 9.301, 4.127], [4.452, 6.648, 4.55], [0.131, 6.137, 4.511], [5.763, 10.802, 1.575], [4.13, 1.884, 1.874], [6.181, 1.102, 10.47], [6.133, 0.911, 5.182], [4.024, 4.836, 2.051], [8.257, 9.331, 0.444], [1.745, 3.706, 6.769], [1.392, 3.122, 1.839], [3.517, 10.938, 6.626], [2.501, 3.095, 10.712], [7.594, 7.238, 4.865], [4.067, 2.54, 4.723], [10.048, 7.96, 3.568], [10.394, 0.195, 3.294], [0.478, 10.47, 5.799], [3.816, 2.108, 7.669], [6.382, 10.195, 7.522], [0.399, 11.172, 1.064], [1.775, 5.82, 0.012], [5.47, 3.324, 9.448], [1.17, 7.48, 6.967], [4.85, 5.733, 10.883], [6.947, 3.587, 5.321], [3.144, 10.032, 2.117], [7.504, 4.37, 8.212], [8.194, 0.362, 1.778], [2.506, 8.975, 4.596], [8.458, 10.389, 5.086], [3.831, 7.907, 7.197], [8.8, 6.854, 10.674], [11.304, 1.934, 5.404], [8.969, 5.013, 3.844], [9.823, 4.76, 6.361], [9.563, 11.369, 7.458], [8.735, 1.683, 5.539], [0.746, 4.636, 9.283], [6.736, 3.675, 2.295], [5.89, 9.719, 10.559], [1.632, 9.612, 8.5], [6.276, 6.906, 8.66], [7.36, 6.807, 1.94], [10.487, 10.251, 9.926], [5.029, 4.678, 6.666], [7.484, 3.793, 11.072], [1.95, 4.316, 4.213], [3.35, 11.011, 10.723], [11.148, 7.645, 9.584], [4.816, 7.89, 1.554], [2.176, 0.801, 3.657], [10.179, 4.496, 10.893], [3.139, 8.18, 11.001], [9.701, 2.682, 2.167], [2.276, 7.207, 2.473], [11.268, 1.955, 11.075]], "Zr": [[10.276, 0.262, 5.307], [9.911, 8.46, 11.055], [7.465, 2.55, 9.577], [10.091, 1.001, 1.197], [10.493, 1.045, 9.221], [8.472, 3.393, 6.679], [3.083, 3.315, 3.022], [2.448, 9.225, 6.636], [7.505, 0.061, 6.501]]}}, "run_times": ["melt and quench on the learned potential PET-MAD-S 1.6 (with VASP's single points, to correct its pressure), 6 runs (99 to 102 atoms): 7,723 to 15,906 s each on 4 vCPUs (AMD EPYC).", "r²SCAN+rVV10 relaxation in VASP, 6 runs (99 to 102 atoms): 396 to 2,182 s each on 16 vCPUs (AMD EPYC, Intel Xeon).", "r²SCAN response to a field in VASP, 4 runs (99 to 102 atoms): 2,109 to 5,748 s each on 16 vCPUs (AMD EPYC, Intel Xeon).", "r²SCAN+rVV10 force constants in VASP, 4 runs (99 to 102 atoms): 695 to 2,248 s each on 16 vCPUs (AMD EPYC, Intel Xeon).", "r²SCAN+rVV10 elastic constants in VASP, 6 runs (99 to 102 atoms): 1,728 to 4,019 s each on 16 vCPUs (AMD EPYC, Intel Xeon).", "HSE06 levels in VASP, 4 runs (99 to 102 atoms): 395 to 789 s each on 16 vCPUs (AMD EPYC, Intel Xeon).", "r²SCAN optical spectrum in VASP, 4 runs (99 to 102 atoms): 850 to 1,591 s each on 16 vCPUs (AMD EPYC, Intel Xeon)."]}